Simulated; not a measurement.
{"formula": "MnCoB3", "space_group": "Cmcm", "property": "plasma frequency and Fermi velocity", "method": {"name": "r²SCAN", "program": "The DFT code and BoltzTraP2 26.3.1", "known_error": "In our tests on 28 metals, its plasma frequencies missed the measured ones by 13% in the median and were mostly too high, most of all in the magnets Fe and FeSn, at 1.7 and 2.6 times the measured."}, "notes": ["BoltzTraP2 interpolated the bands from 980 irreducible k-points. The sums over the Fermi surface are at 300 K, without spin–orbit coupling. The plasma frequency is Drude's, unscreened. All electrons are taken to have one mean free path λ, which isn't calculated. Correlations that make electrons heavier are left out.", "These are the figures of the magnetic order that is given, and can change much with that order.", "The remaining notes are on the crystal's structure and ground state.", "r²SCAN puts the magnetic metals Cr, Fe and Co too low in energy beside many of their compounds, so one that has been made can seem unstable, most of all where that element is among its competing phases.", "r²SCAN can give a metal moments that are too large, or that the real one lacks, and can choose the wrong order."], "values": {"plasma_frequency_eV": 2.95, "rms_fermi_velocity_1e5_m_per_s": 2.94, "resistivity_times_mean_free_path_1e-16_ohm_m2": 17.6, "lowest_plasma_frequency_eV": 2.39, "highest_plasma_frequency_eV": 3.2, "resistivity_times_mean_free_path_along_best_axis_1e-16_ohm_m2": 14.6, "resistivity_times_mean_free_path_along_worst_axis_1e-16_ohm_m2": 25.9}, "structure": {"cell": {"a": 2.955, "b": 17.491, "c": 2.979}, "sites": [["Mn", "4c", 0, 0.0741, 0.25], ["Co", "4c", 0, 0.7953, 0.25], ["B", "4c", 0, 0.3756, 0.25], ["B", "4c", 0, 0.4749, 0.25], ["B", "4c", 0, 0.679, 0.25]], "relaxed_in": "r²SCAN", "starting_structure": "a calculated one from the Alexandria database"}, "ground_state": {"method": "r²SCAN", "program": "dft", "energy_above_hull_meV_per_atom": 28, "magnetic_order": "antiferromagnetic"}, "notes_on_the_results": {"notes": ["The plasma frequency is 3.20 eV along a, 3.19 along c and 2.39 along b, with a root mean square of 2.95. On their own k-mesh, these sums have 0.30 states per eV and atom at the Fermi level.", "The resistivity times λ is 14.6 × 10⁻¹⁶ Ω m² along c, 15.8 along a and 25.9 along b, with a harmonic mean of 17.6."]}, "run_times": {"this_property": ["r²SCAN single point with band energies, 6 runs (20 atoms, 616 k-points, spin-polarised): from 28 s (bands at 131 k-points) to 47 s (bands at 358 k-points) on 16 vCPUs (AMD EPYC), summing to 4.0 min.", "BoltzTraP2, band interpolation and Boltzmann transport, 3 runs (20 atoms, 12 bands): from 4 s (131 irreducible k-points) to 8 s (980 irreducible k-points) on 4 vCPUs (AMD EPYC), summing to 17 s.", "Together these used 65 vCPU-minutes."]}}